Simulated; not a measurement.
{"formula": "Ba2MnCrO6", "space_group": "C2/m", "property": "magnetic ground state among collinear orders", "method": {"name": "r²SCAN+U (U = 1.7 eV on Mn and 1 eV on Cr)", "program": "dft", "known_error": "On oxides and halides with a U in our tests, it told rightly whether a magnet has a net moment or is an antiferromagnet in 158 of 184, missed measured ordered moments by 0.3 μB on average, and gave an order to 10 of 11 that really have none. Its competing phases and elements may have used any of our builds. Put on one zero, their energies agreed within 0.13 meV per atom in nine of ten, but about one magnetic run in fifty ended in another state."}, "notes": ["The moments are spins alone, and a site's is that within a sphere whose radius is about 0.4 of its atom's shortest bond.", "In our tests on oxides, the gap in r²SCAN with a U missed measured ones by 0.5 eV on average, and was about as often too wide as too narrow.", "With a U, an order of the d orbitals can distort a crystal far more than it really does."], "caution": "Some of these results are doubtful; see the notes after them.", "structure": {"cell": {"a": 9.979, "b": 5.701, "c": 4.827, "beta": 91.67}, "sites": [["Ba", "4i", 0.3322, 0, 0.245], ["Mn", "2a", 0, 0, 0], ["Cr", "2c", 0, 0, 0.5], ["O", "4i", 0.1502, 0, 0.7704], ["O", "8j", 0.0731, 0.224, 0.2583]], "relaxed_in": "r²SCAN+U (U = 1.7 eV on Mn and 1 eV on Cr)", "starting_structure": "a calculated one from the Alexandria database"}, "values": {"magnetic_order": "ferrimagnetic", "kind_of_order_is_decided_in_this_method": false, "net_moment_μB_per_formula_unit": 1.0, "magnetisation_T": 0.085, "site_moments_μB": {"Mn": 2.51, "Cr": -1.56}, "list_of_orders": [{"order": "spins opposed in half of the Cr–Mn pairs at 2.44 Å, none of the Cr–Cr pairs at 4.87 Å and 2/3 of the Mn–Mn pairs at 5.72 Å", "energy_meV_per_magnetic_atom": -17.6}, {"order": "spins opposed in half of the Cr–Mn pairs at 2.44 Å, all of the Cr–Cr pairs at 4.87 Å and 2/3 of the Mn–Mn pairs at 5.72 Å", "energy_meV_per_magnetic_atom": -15.2}, {"order": "the ground state's order (spins opposed in all of the Cr–Mn pairs at 2.44 Å, none of the Cr–Cr pairs at 4.87 Å and none of the Mn–Mn pairs at 5.72 Å)", "energy_meV_per_magnetic_atom": -14.4}, {"order": "parallel spins", "energy_meV_per_magnetic_atom": 0}]}, "ground_state": {"method": "r²SCAN+U", "program": "dft", "energy_above_hull_meV_per_atom": 53}, "notes_on_the_results": {"notes": ["By their coarse meshes of k-points, the list's energies can be several meV off.", "The crystal's relaxation began in space group P-3m1 with 10 atoms in the primitive cell, and didn't keep that symmetry.", "The magnetic order is undecided, since the states that were compared may fill their orbitals differently. The values are for the one that ends lowest. Spins are opposed in all of the Cr–Mn pairs at 2.41 Å.", "This is the lowest state found from eight collinear starts. The list's distances and energies, per Mn or Cr atom, are from rougher runs with fewer k-points, on the structure to which parallel spins first relaxed. With the two compared states relaxed and with the full k-points, this state lies 101 meV per Mn or Cr atom below parallel spins. The order that is lowest in the list ends 47 meV per Mn or Cr atom above this one. The list leaves out further states, from −14.2 up. In the list, the state at −14.4 is a metal.", "This order ends lower than in the list, after a relaxation that strains the crystal by up to 1.8% and shifts atoms by up to 0.09 Å.", "This order drops a symmetry axis through the Cr ions, whose partly filled d level can then take a filling of its orbitals that parallel spins may have missed. So its difference from parallel spins may not be a coupling of the spins, and the order is in doubt.", "Parallel spins gain 11.3 meV per Mn or Cr atom by a distortion that changes the crystal's symmetry, to which an opposed order led, and the comparison allows for that.", "The electrons with a U may settle in several states, and this is the lowest that a search found in this cell. The orbitals with a U have less symmetry than the starting structure, and the atoms were free to follow."]}}